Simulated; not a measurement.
{"formula": "CrB2O4", "space_group": "C2/c", "property": "magnetocrystalline anisotropy and orbital moments", "method": {"name": "r²SCAN with spin–orbit coupling, in the projected form, by second variation", "program": "dft", "known_error": "Our tests hardly cover such a crystal, and so don't give its error. r²SCAN has no unique form for spins that can tilt. On 60 random magnets with small cells, in the DFT code but with older PAW data and coarser k-meshes, the spin–orbit part in its multicollinear form, which we trust less, differed from the projected form's by a median of 21%, and had the other sign for 6. In the projected form, second variation came within 10% of self-consistent runs for 56 of the 58 of those that had both."}, "notes": ["Spin–orbit coupling is added to the collinear state by second variation. In r²SCAN the spin moments within atomic spheres are Cr ±3.12 μB. This calculation leaves out the U, so its moments and gap differ from the ground state's. Without spin–orbit coupling, and on a rough k-mesh, the gap is about 1.1 eV.", "The anisotropy is for 0 K, and includes the dipolar energy. We haven't tested the orbital moments against measurements.", "The remaining notes are on the crystal's structure and ground state.", "In our tests on oxides, the gap in r²SCAN with a U missed measured ones by 0.5 eV on average, and was about as often too wide as too narrow.", "r²SCAN+U can choose the wrong magnetic order, or give one to a crystal that really has none."], "caution": "Some of these results are doubtful; see the notes after them.", "structure": {"cell": {"a": 9.402, "b": 5.83, "c": 4.415, "beta": 105.65}, "sites": [["Cr", "4e", 0, 0.1679, 0.25], ["B", "8f", 0.1914, 0.3931, 0.8858], ["O", "8f", 0.1447, 0.1614, 0.9822], ["O", "8f", 0.1461, 0.4194, 0.5503]], "relaxed_in": "r²SCAN+U (U = 1 eV on Cr)", "starting_structure": "a calculated one from the Open Quantum Materials Database"}, "values": {"anisotropy_constant_MJ_per_m3": 0.12, "anisotropy_energy_meV_per_magnetic_atom": 0.043, "easy_axis": "[0.48 0 1]", "hard_axis": "[−0.45 0 1]", "direction_is_clear_of_the_known_error": false, "orbital_moments_μB": {"spins along [0.48 0 1]": {"Cr": -0.026}, "spins along b": {"Cr": -0.025}}}, "ground_state": {"method": "r²SCAN+U", "program": "dft", "energy_above_hull_meV_per_atom": 70, "magnetic_order": "antiferromagnetic"}, "notes_on_the_results": {"notes": ["In the calculated order, spins are opposed in all of the Cr–Cr pairs at 2.95 Å. The real crystal's pattern can be another.", "These values may be far off, even in sign, since it is an insulator whose Cr has 4 of one spin's d orbitals, and none of the other's, over 80% full.", "The easiest direction comes out as [0.48 0 1]. Spins along b cost 0.043 meV per magnetic atom more, and along [−0.45 0 1], the hardest, 0.467. The barrier between the first two is K = 0.119 MJ/m³, to within about 0.003 from the k-points and their smearing. K is less than semilocal functionals usually miss by in an insulator, so which direction is easier isn't settled.", "In meV per magnetic atom, the energy along b less that along [0.48 0 1] is made of +0.0158 from spin–orbit coupling in second variation and +0.0274 from the dipolar fields between the atoms (without a sample's shape). Half the change in each element's spin–orbit energy is Cr +0.0155, B +0.0000, O +0.0004. That splits what two elements cause together equally between them, and would add up to the first part if second order were exact.", "Orbital moments are means over a site's atoms, projected on orthogonalised (Löwdin) atomic orbitals, in second variation, and positive where parallel to the atom's spin.", "The dipolar part is summed over the spin density of the run without spin–orbit coupling. It leaves out each atom's field on itself, taking an atom to be all the points that lie nearest to it. With touching spheres as the atoms, it would be +0.0298 meV per magnetic atom, in place of +0.0274.", "In its projected form, r²SCAN sees the spin density only along the direction that is being tested, so a tilt of the spins away from that direction has no exchange field.", "The finest k-mesh has 600 points, with a smearing of 0.05 eV. The directions are compared by their free energies at that smearing. The PAW data and the cutoff, of 594 eV, are the defaults of the DFT code.", "The remaining notes are on the crystal's structure and ground state.", "The lowest calculated mixture of competing phases rests on the fitted energy of Cr, with which that metal's compounds are usually off by 0.1 eV for each of its atoms, and seldom by over 0.3. Alloys and other metal-rich compounds of Cr are left out in r²SCAN+U, and one of them might lower the mixture."]}, "run_times": {"this_property": ["r²SCAN single point (14 atoms, 75 k-points, spin-polarised): 22 s on 4 vCPUs (Intel Xeon).", "NumPy and SciPy, dipolar sum over the spin density: 16 s on 4 vCPUs (Intel Xeon).", "r²SCAN single point with force-theorem magnetic anisotropy, continued from the converged state (14 atoms, 75 k-points, 600-point k-mesh for the non-self-consistent bands, spin-polarised): 5.0 min on 4 vCPUs (Intel Xeon).", "Together these used 22 vCPU-minutes."]}}